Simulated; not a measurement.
{"formula": "Mg2Pt3Al5", "space_group": "Cmc2_1", "property": "plasma frequency and Fermi velocity", "method": {"name": "r²SCAN", "program": "The DFT code and BoltzTraP2 26.3.1", "known_error": "In our tests on 28 metals, its plasma frequencies missed the measured ones by 13% in the median and were mostly too high, most of all in the magnets Fe and FeSn, at 1.7 and 2.6 times the measured."}, "notes": ["BoltzTraP2 interpolated the bands from 2070 irreducible k-points. The sums over the Fermi surface are at 300 K, without spin–orbit coupling. The plasma frequency is Drude's, unscreened. All electrons are taken to have one mean free path λ, which isn't calculated. Correlations that make electrons heavier are left out."], "values": {"plasma_frequency_eV": 4.17, "rms_fermi_velocity_1e5_m_per_s": 5.99, "resistivity_times_mean_free_path_1e-16_ohm_m2": 18.5, "lowest_plasma_frequency_eV": 3.35, "highest_plasma_frequency_eV": 5.24, "resistivity_times_mean_free_path_along_best_axis_1e-16_ohm_m2": 12.2, "resistivity_times_mean_free_path_along_worst_axis_1e-16_ohm_m2": 28.8}, "structure": {"cell": {"a": 4.16, "b": 24.26, "c": 6.573}, "sites": [["Mg", "4a", 0, 0.0254, 0], ["Mg", "4a", 0, 0.316, 0.1554], ["Pt", "4a", 0, 0.1175, 0.7706], ["Pt", "4a", 0, 0.2764, 0.6855], ["Pt", "4a", 0, 0.4591, 0.7925], ["Al", "4a", 0, 0.0946, 0.3936], ["Al", "4a", 0, 0.2053, 0.9728], ["Al", "4a", 0, 0.2099, 0.3895], ["Al", "4a", 0, 0.3771, 0.5485], ["Al", "4a", 0, 0.4406, 0.1731]], "relaxed_in": "r²SCAN", "starting_structure": "a calculated one from the Alexandria database"}, "ground_state": {"method": "r²SCAN", "program": "dft", "energy_above_hull_meV_per_atom": 81, "magnetic_order": "none"}, "notes_on_the_results": {"notes": ["The plasma frequency is 5.24 eV along a, 3.67 along c and 3.35 along b, with a root mean square of 4.17. On their own k-mesh, these sums have 0.31 states per eV and atom at the Fermi level.", "The resistivity times λ is 12.2 × 10⁻¹⁶ Ω m² along a, 22.0 along c and 28.8 along b, with a harmonic mean of 18.5."]}, "run_times": {"this_property": ["r²SCAN single point with band energies, 11 runs (20 atoms, 144 k-points): from 15 s (bands at 62 k-points) to 64 s (bands at 320 k-points) on 16 vCPUs (AMD EPYC), summing to 8.0 min.", "BoltzTraP2, band interpolation and Boltzmann transport, 5 runs (20 atoms, 11 bands): from 4 s (62 irreducible k-points) to 25 s (2,070 irreducible k-points) on 4 vCPUs (Intel Xeon), summing to 49 s.", "Together these used 2.2 vCPU-hours."]}}